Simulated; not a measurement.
{"formula": "BaOsGa3", "space_group": "Pm-3m", "property": "plasma frequency and Fermi velocity", "method": {"name": "r²SCAN", "program": "The DFT code and BoltzTraP2 26.3.1", "known_error": "In our tests on 28 metals, its plasma frequencies missed the measured ones by 13% in the median and were mostly too high, most of all in the magnets Fe and FeSn, at 1.7 and 2.6 times the measured."}, "notes": ["BoltzTraP2 interpolated the bands from 182 irreducible k-points. The sums over the Fermi surface are at 300 K, without spin–orbit coupling. The plasma frequency is Drude's, unscreened. All electrons are taken to have one mean free path λ, which isn't calculated. Correlations that make electrons heavier are left out."], "structure": {"cell": {"a": 4.849}, "sites": [["Ba", "1a", 0, 0, 0], ["Os", "1b", 0.5, 0.5, 0.5], ["Ga", "3c", 0, 0.5, 0.5]], "relaxed_in": "r²SCAN", "starting_structure": "a calculated one from the Alexandria database"}, "values": {"plasma_frequency_eV": 2.95, "rms_fermi_velocity_1e5_m_per_s": 4.57, "resistivity_times_mean_free_path_1e-16_ohm_m2": 26.5}, "ground_state": {"method": "r²SCAN", "program": "dft", "energy_above_hull_meV_per_atom": 0, "magnetic_order": "none"}, "notes_on_the_results": {"notes": ["On their own k-mesh, these sums have 0.36 states per eV and atom at the Fermi level."]}, "run_times": {"this_property": ["r²SCAN single point with band energies, 5 runs (5 atoms, 500 k-points): from 16 s (bands at 40 k-points) to 40 s (bands at 320 k-points) on 4 vCPUs (Intel Xeon), summing to 1.9 min.", "BoltzTraP2, band interpolation and Boltzmann transport, 3 runs (5 atoms, 3 bands): from 3 s (40 irreducible k-points) to 3 s (182 irreducible k-points) on 4 vCPUs (AMD EPYC), summing to 9 s.", "Together these used 8.3 vCPU-minutes."]}}